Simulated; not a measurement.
{"formula": "GaZr2(PO4)3", "space_group": "R-3c", "property": "lattice thermal conductivity", "of": {"temperature_K": 300}, "method": {"name": "harmonic phonons by finite displacements in r²SCAN", "program": "Our DFT code for the forces and phonopy 4.13 for the interpolation, with our own scripts for the force constants and sums", "known_error": "In our tests of r²SCAN, 11 of 136 crystals with a measured structure had an imaginary mode, and in 7 crystals whose lowest mode was at 20i to 73i cm⁻¹, VASP's lay within 9 cm⁻¹ of it."}, "notes": ["The remaining notes are on the crystal's structure and ground state.", "The gap in r²SCAN is typically 20 to 30% too narrow, by our tests."], "caution": "Some of these results are doubtful; see the notes after them.", "values": {"conductivity_W_per_m_K": null}, "structure": {"cell": {"a": 8.8, "c": 23.79}, "sites": [["Ga", "6b", 0, 0, 0], ["Zr", "12c", 0, 0, 0.1486], ["P", "18e", 0.2879, 0, 0.25], ["O", "36f", 0.0255, 0.1977, 0.906], ["O", "36f", 0.0357, 0.2077, 0.1981]], "relaxed_in": "r²SCAN", "starting_structure": "a calculated one from the Materials Project"}, "ground_state": {"method": "r²SCAN", "program": "our DFT code", "energy_above_hull_meV_per_atom": 44, "magnetic_order": "none"}, "notes_on_the_results": {"notes": ["No conductivity was calculated, since the Boltzmann equation needs every phonon to be real.", "There are imaginary modes at 4 of the 4 wavevectors that were calculated. The lowest calculated mode is 57i cm⁻¹ at Γ. It has 72% of its kinetic energy on Ga and 22% on O, and moves the atoms mostly along c. Ga moves furthest. So the crystal would distort at 0 K, unless zero-point motion prevents it. Heat can make such a structure stable, which harmonic phonons can't show."]}, "run_times": {"this_property": ["Our DFT code, r²SCAN single point (36 atoms, 32 k-points): 25 s on 4 vCPUs (AMD EPYC).", "Our DFT code, r²SCAN single point, 85 runs: from 14 s (36 atoms, 32 k-points) to 61 s (72 atoms, 16 k-points) on 16 vCPUs (AMD EPYC), summing to 46 min.", "Our DFT code, r²SCAN DFPT permittivity and Born charges with their ground state (36 atoms, 25 k-points, further k-points of its own for the field's response): 28 s on 16 vCPUs (AMD EPYC).", "phonopy, phonon spectrum and thermal properties from given force constants (36 atoms): 10 s on 4 vCPUs (AMD EPYC).", "phonopy, phonon density of states from given force constants (36 atoms): 5 s on 4 vCPUs (AMD EPYC).", "Together these used 12 vCPU-hours."]}}